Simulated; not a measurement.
{"film": "amorphous Ga–Zn oxide (Ga:Zn = 5:1)", "defect": "an oxygen vacancy", "method": "Plane-wave PAW DFT in VASP 6.6.1, with the potentials In_d, Ga_d_GW, Zn, O and H, at 450 eV, in a periodic amorphous cell of about 72 metal atoms, made self-consistent at the one k-point (¼, ¼, ¼). Each run begins with a rough one in PBEsol, which in a charged cell gives a BRMIX warning, as it starts from neutral atoms. Every run is a single point at a structure that r²SCAN relaxed in our DFT code, in a cell that a learned potential had quenched. A defect's structure is a minimum from a search about one site. It needn't be the lowest there, nor its charge the stable one. The cell has one defect for about 100 O, and a uniform background cancels any charge. Its O are matched to the perfect film's by the least movement, which also names any vacant site, and a distance from the defect is from the nearest of that site and its H. The O K edge is the absorption of X-rays by one O's 1s electron, in the dipole approximation, as the mean of three polarisations. The cell is made self-consistent, without spin, with a whole 1s electron or half of one taken from that O and from the cell, in the meta-GGA r²SCAN or LAK. With that density held, the empty levels are found at four special k-points. A line's energy is its level, plus the cost in total energy of the whole hole in the same functional, plus one constant for each method, which puts crystalline ZnO's highest peak at 537.6 eV, the median of seven published spectra, which span 1.1 eV. Lines are Gaussians, 1 eV wide at half height, and there are no vibrations or excitations of a second electron. Everything is for 528 to 548 eV. The edge is where the cross-section first reaches 0.25 Mb, the mean energy is weighted by it, and a peak is a maximum that stands out by 3% of the highest. An initial-state shift is the depth of r²SCAN's 1s level with no hole, less the mean in the perfect cell. For that, the levels of the half of the atoms that lie furthest from the defect are aligned with the perfect cell's. The O is the hydroxyl's, or at a vacancy the one within 4 Å whose level the vacancy changes most, up or down. It's compared with the O at the same site of the perfect film. A film's spectrum would be the mean over all its O. The initial-state shifts aren't corrected for the charged defect's periodic images or background. In, Ga and Zn count as bonded to O within 2.65, 2.35 and 2.5 Å, and to H within 2.45, 2.2 and 2.25, and H to O within 1.3.", "film's_making": "The film is modelled by 8 cubic, periodic and stoichiometric cells of 174 atoms, with no surface and no hydrogen of their own. A learned potential cooled each from a melt, at 10 K/ps from 1,900 to 700 K, at no pressure. r²SCAN relaxed the cells to zero pressure, though a cube keeps a shear stress of about 1 GPa, and aged them: it put a vacancy (neutral, and +2) or a proton at each O, or a hydride beside each metal atom, relaxed, undid that and relaxed again, and kept any form that was over 0.04 eV lower with no O–O or metal–metal bond. A wider search can still find lower ones. A sputtered or ALD film isn't made so, and its structure may differ.", "known_errors": "At three sites in r²SCAN with a whole hole, a 3×3×3 mesh in place of the four k-points changed the cross-section by 1% on average, and moved the edge and peaks by at most 0.1 eV, though a faint peak can come or go. No larger cell was tried, and no second code has repeated a spectrum.", "lab_check": "Six measured peaks of crystalline β-Ga₂O₃, In₂O₃ and Mg(OH)₂ were compared with our nearest ones. On the scale that we had fixed beforehand, from the highest peaks of ZnO and MgO, r²SCAN's with a whole hole were 1.0 eV off on average, or 30% of the peaks' spacing, which misses our bar of 15%. That matched different peaks of MgO, so after seeing the spectra we set the scale here on ZnO alone. On it the miss is 0.5 eV (15%) with a whole hole in either functional, which is no fresh test. Half a hole does as well on the oxides, but gives no separate first peak in the hydroxide. The heights weren't checked, and we found no measured spectrum of a film like these or of a defect.", "series": "O K edges: oxygen vacancies in amorphous Ga–Zn oxide (Ga:Zn = 5:1)", "cell": {"name": "cell 6, site 113", "atoms_with_no_defect": "Ga60 Zn12 O102", "side_Å": 12.78, "film's_density_g/cm³": 5.2}, "charge": "+2", "metals_about_the_vacant_site_in_the_perfect_film": "Ga3", "atoms_within_4_Å_of_the_defect_or_described_below,_by_their_numbers_in_this_cell,_xyz_in_Å": "the vacant site: 0.00 0.00 0.00; O 109: 0.24 2.04 -0.68; Ga 6: -1.56 1.52 -0.35; O 93: -2.15 -0.32 -0.43; Ga 3: -1.19 -1.94 -0.51; Ga 53: 1.88 1.21 -0.82; O 97: 0.30 -2.42 0.59; O 135: 1.85 -0.09 -2.17; O 103: 2.73 0.68 0.77; O 78: -1.39 -0.86 2.44; Ga 40: 0.20 -1.75 2.35; O 85: -0.31 -2.28 -2.11; O 147: 0.34 1.80 2.63; O 172: -2.33 1.90 1.25; Ga 45: 1.90 0.99 2.46; Zn 70: -1.46 1.12 2.85; O 146: 1.57 -0.75 3.09; Ga 42: 1.37 -1.83 -2.78; O 125: 2.51 -2.34 -1.23; O 136: -1.94 2.45 -1.92; Ga 29: 1.64 -3.56 -0.19; Ga 41: -0.14 3.20 -2.30", "O": "atom 93", "is": "the most changed O within 4 Å", "neighbours_(and_how_many_O_each_metal_has)": "Ga at 1.89 Å (4 O), Ga at 1.93 Å (4 O), Ga at 1.94 Å (4 O)", "from_the_defect_Å": 2.22, "in_the_perfect_film": "Ga at 1.82 Å (4 O), Ga at 1.92 Å (5 O), Ga at 1.98 Å (5 O)", "moved_from_there_Å": 0.3, "initial-state_shift_in_r²SCAN_eV": 1.11, "of_which_the_change_from_the_perfect_film_eV": 1.27, "absorption_in_the_perfect_film": {"cross-section_in_Mb_at_every_0.5_eV_from_528_eV": {"r²SCAN, whole hole": "0.00 0.00 0.00 0.00 0.00 0.00 0.01 0.04 0.11 0.22 0.45 0.77 1.03 1.08 0.92 0.83 0.85 0.82 0.71 0.63 0.64 0.70 0.81 0.91 0.85 0.71 0.62 0.52 0.47 0.51 0.54 0.48 0.37 0.32 0.32 0.31 0.30 0.30 0.30 0.30 0.30", "r²SCAN, half a hole": "0.00 0.00 0.00 0.00 0.00 0.00 0.02 0.06 0.11 0.21 0.35 0.55 0.78 0.96 1.02 0.96 0.89 0.89 0.85 0.78 0.73 0.77 0.93 1.08 1.07 0.99 0.84 0.68 0.66 0.72 0.72 0.59 0.47 0.42 0.40 0.39 0.38 0.37 0.36 0.35 0.35", "LAK, whole hole": "0.00 0.00 0.00 0.00 0.00 0.00 0.01 0.05 0.11 0.22 0.46 0.77 1.02 1.07 0.93 0.85 0.85 0.79 0.66 0.59 0.62 0.67 0.78 0.88 0.82 0.68 0.58 0.49 0.45 0.49 0.52 0.47 0.36 0.32 0.31 0.31 0.30 0.29 0.29 0.29 0.29"}, "peaks_in_eV_(and_Mb)": {"r²SCAN, whole hole": "534.3 (1.09), 539.5 (0.92), 542.9 (0.54)", "r²SCAN, half a hole": "535.0 (1.02), 539.7 (1.09), 542.7 (0.74)", "LAK, whole hole": "534.3 (1.08), 539.6 (0.88), 542.9 (0.52)"}, "edge_eV": {"r²SCAN, whole hole": 532.6, "r²SCAN, half a hole": 532.67, "LAK, whole hole": 532.58}, "mean_energy_eV": {"r²SCAN, whole hole": 538.83, "r²SCAN, half a hole": 539.31, "LAK, whole hole": 538.78}}, "absorption_with_the_defect": {"cross-section_in_Mb_at_every_0.5_eV_from_528_eV": {"r²SCAN, whole hole": "0.00 0.00 0.00 0.00 0.00 0.00 0.00 0.01 0.03 0.08 0.30 0.87 1.45 1.56 1.33 1.04 0.83 0.78 0.81 0.83 0.81 0.72 0.63 0.52 0.45 0.44 0.42 0.38 0.37 0.35 0.32 0.34 0.40 0.38 0.32 0.29 0.28 0.28 0.30 0.33 0.34", "r²SCAN, half a hole": "0.00 0.00 0.00 0.00 0.00 0.00 0.00 0.01 0.04 0.12 0.26 0.51 0.84 1.16 1.41 1.40 1.20 1.10 1.05 1.10 1.05 0.96 0.85 0.73 0.68 0.62 0.54 0.50 0.47 0.41 0.40 0.46 0.49 0.44 0.39 0.35 0.32 0.33 0.36 0.37 0.34", "LAK, whole hole": "0.00 0.00 0.00 0.00 0.00 0.00 0.00 0.01 0.04 0.10 0.36 0.94 1.43 1.50 1.29 1.02 0.81 0.79 0.82 0.80 0.74 0.65 0.58 0.50 0.43 0.43 0.41 0.37 0.35 0.33 0.31 0.34 0.39 0.37 0.32 0.29 0.27 0.28 0.30 0.33 0.34"}, "peaks_in_eV_(and_Mb)": {"r²SCAN, whole hole": "534.3 (1.58), 537.6 (0.84), 544.1 (0.40)", "r²SCAN, half a hole": "535.2 (1.45), 537.5 (1.10), 543.9 (0.49)", "LAK, whole hole": "534.3 (1.52), 544.1 (0.40)"}, "edge_eV": {"r²SCAN, whole hole": 532.93, "r²SCAN, half a hole": 532.98, "LAK, whole hole": 532.86}, "mean_energy_eV": {"r²SCAN, whole hole": 538.36, "r²SCAN, half a hole": 538.8, "LAK, whole hole": 538.3}}, "change_from_the_perfect_film_eV": {"edge": {"r²SCAN, whole hole": 0.33, "r²SCAN, half a hole": 0.31, "LAK, whole hole": 0.28}, "mean energy": {"r²SCAN, whole hole": -0.47, "r²SCAN, half a hole": -0.51, "LAK, whole hole": -0.47}}, "run_times": ["r²SCAN ground state, with core levels and field gradients, in VASP, 2 runs (173 to 174 atoms): 408 to 633 s each on 16 vCPUs (AMD EPYC).", "r²SCAN single point with a core hole, and its absorption at that density, in VASP, 2 runs (173 to 174 atoms): 1,536 to 3,438 s each on 16 vCPUs (AMD EPYC, Intel Xeon).", "r²SCAN single point with half a core hole, and its absorption at that density, in VASP, 2 runs (173 to 174 atoms): 1,782 to 1,810 s each on 16 vCPUs (AMD EPYC).", "LAK single point with a core hole, and its absorption at that density, in VASP, 2 runs (173 to 174 atoms): 1,517 to 1,735 s each on 16 vCPUs (AMD EPYC).", "LAK ground state, with core levels and field gradients, in VASP, 2 runs (173 to 174 atoms): 781 to 816 s each on 16 vCPUs (AMD EPYC)."]}